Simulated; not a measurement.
{"formula": "C7H15F6N2O2P", "space_group": "P2_1", "property": "band gap", "method": {"name": "HSE06, without phonons or spin–orbit coupling, but for the values that name the coupling", "program": "dft", "known_error": "In our tests on crystals of molecules or rare-gas atoms, HSE06's gap was 2 to 4.6 eV narrower than our G₀W₀'s and 3.8 narrower than one measured band gap, though 0.3 above one edge of absorption."}, "notes": ["Coordinates of k are in the reciprocal axes of the conventional cell."], "caution": "The crystal's structure or ground state is in some doubt; see the notes after the results.", "structure": {"cell": {"a": 6.251, "b": 7.971, "c": 11.326, "beta": 104.77}, "sites": [["C", "2a", -0.0034, 0, 0.2119], ["C", "2a", 0.0812, 0.4185, 0.9121], ["C", "2a", 0.2743, 0.7831, 0.1156], ["C", "2a", 0.2932, 0.0614, 0.3923], ["C", "2a", 0.3295, 0.8383, 0.2461], ["C", "2a", 0.3305, 0.1391, 0.1863], ["C", "2a", 0.4728, 0.6175, 0.552], ["H", "2a", 0.0702, 0.6264, 0.7913], ["H", "2a", 0.0635, 0.4252, 0.7222], ["H", "2a", 0.1794, 0.5166, 0.5028], ["H", "2a", 0.1823, 0.1649, 0.3981], ["H", "2a", 0.3509, 0.5357, 0.9458], ["H", "2a", 0.2498, 0.953, 0.4403], ["H", "2a", 0.2506, 0.7565, 0.2996], ["H", "2a", 0.2746, 0.2629, 0.2056], ["H", "2a", 0.2664, 0.1135, 0.0893], ["H", "2a", 0.3084, 0.6493, 0.1148], ["H", "2a", 0.3716, 0.8473, 0.0618], ["H", "2a", 0.4348, 0.7314, 0.5964], ["H", "2a", 0.47, 0.6487, 0.4578], ["H", "2a", 0.49, 0.6337, 0.7872], ["H", "2a", 0.4925, 0.338, 0.7151], ["P", "2a", 0.1711, -0.0053, 0.7218], ["O", "2a", 0.0443, 0.8023, 0.0528], ["O", "2a", 0.3203, 0.4868, 0.557], ["N", "2a", 0.2723, 0.4446, 0.9816], ["N", "2a", 0.243, 0.0116, 0.2588], ["F", "2a", 0.079, 0.1348, 0.615], ["F", "2a", 0.0925, 0.8478, 0.6198], ["F", "2a", 0.0702, 0.4908, 0.2511], ["F", "2a", 0.2493, 0.1418, 0.8199], ["F", "2a", 0.2574, 0.8545, 0.8255], ["F", "2a", 0.4094, -0.0019, 0.6912]], "relaxed_in": "r²SCAN+rVV10", "starting_structure": "a measured one from the Crystallography Open Database"}, "values": {"band_gap_eV": 6.42, "gap_type": "direct", "valence_top_at": "Γ", "conduction_bottom_at": "Γ", "least_direct_gap_eV": 6.42, "band_gap_with_spin_orbit_eV": 6.42}, "ground_state": {"method": "r²SCAN+rVV10", "program": "dft", "energy_above_hull_meV_per_atom": 186, "band_gap_eV": 5.27, "magnetic_order": "none"}, "notes_on_the_results": {"notes": ["The valence bands are as high at the zone-boundary point k = (0, 0, 0.5), to within 0.01 eV.", "Spin–orbit coupling doesn't change the gap in r²SCAN on this structure, and so is taken not to change HSE06's.", "The remaining notes are on the crystal's structure and ground state.", "The crystal's relaxation moved far from the starting structure."]}, "run_times": {"this_property": ["HSE06 single point with band energies (66 atoms, 12 k-points, bands at 6 k-points): 37 s on 16 vCPUs (AMD EPYC).", "r²SCAN single point, 2 runs (66 atoms): 18 s (24 k-points) and 31 s (72 k-points) on 16 vCPUs.", "r²SCAN single point with band energies, 2 runs (66 atoms, 24 k-points): 20 s (bands at 21 k-points) and 50 s (bands at 74 k-points) on 16 vCPUs.", "r²SCAN+SOC single point with band energies (66 atoms, 24 k-points, with a search for the band edges over many further k-points): 2.2 min on 16 vCPUs (AMD EPYC).", "Together these used 77 vCPU-minutes.", "Of these, the runs added for a study of the band edges with spin–orbit coupling (methods run: r²SCAN, r²SCAN+SOC) used 67 vCPU-minutes.", "A calculation may also rest on runs that weren't added for it."]}}